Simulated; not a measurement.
{"formula": "DyPt3B", "space_group": "P4mm", "property": "shifts of the vibrations at Γ with pressure", "method": {"name": "harmonic modes at Γ, from force constants by perturbation theory in r²SCAN, in cells with 2% less and more volume, with the shape and atoms relaxed", "program": "Our DFT code, with our own scripts for the modes and their slopes", "known_error": "In our only test on a metal, Sb, the slope was nearly twice the measured one, while in 14 insulators without moments, half of 62 measured slopes, all under 10 cm⁻¹ per GPa, were met within 0.4."}, "notes": ["A Grüneisen parameter is −d ln ν/d ln V, and a slope is that times the frequency over the bulk modulus, both at zero pressure and 0 K.", "In our tests, two codes' Grüneisen parameters differed by up to 0.15 for lines above 170 cm⁻¹, and mostly by up to 0.4 for those from 90 to 150, and none under 90 was compared. For a line near 90 cm⁻¹ that pressure softens fast, they were −5.9 and −4.4.", "In our tests on 20 non-magnetic metals in r²SCAN, 1.5 times the k-points along each axis changed the highest line's Grüneisen parameter by 3% or less in 18, and by 10 and 14% in the other two.", "The k-points can move a metal's low modes far: in our tests a denser mesh raised one by half in one metal, and made a large imaginary one real in another.", "Our tests of these vibrations against measurement had no crystal with a partly filled 4f shell in the core.", "The values leave out spin–orbit coupling.", "The remaining notes are on the crystal's structure and ground state.", "Dy is calculated as trivalent, with its 4f electrons held in the core, so their moment and levels are left out. Its PAW file is pslibrary's, regenerated with an added f projector that was set by agreement with VASP.", "The ground state's values with spin–orbit coupling are our DFT code's without it, plus the changes that VASP finds in r²SCAN, since our DFT code can't add it with our PAW files that hold 4f electrons in the core."], "caution": "Some of these results are doubtful; see the notes after them.", "values": {"highest_mode_slope_cm-1_per_GPa": 5.4, "highest_mode_gruneisen_parameter": 1.72, "least_gruneisen_parameter_of_modes_from_50_cm-1": 1.7, "modes": [{"frequency_cm-1": 68, "symmetry": "A1", "allowed_in": "Raman and infrared", "gruneisen_parameter": 4.4, "slope_cm-1_per_GPa": 1.5, "kinetic_energy_and_motion": "Dy 76%, Pt 23%"}, {"frequency_cm-1": 76, "symmetry": "E", "allowed_in": "Raman and infrared", "gruneisen_parameter": 2.8, "slope_cm-1_per_GPa": 1.1, "kinetic_energy_and_motion": "Pt 64%, Dy 36%"}, {"frequency_cm-1": 122, "symmetry": "B1", "allowed_in": "Raman", "gruneisen_parameter": 1.7, "slope_cm-1_per_GPa": 1.0, "kinetic_energy_and_motion": "Pt 100%"}, {"frequency_cm-1": 131, "symmetry": "E", "allowed_in": "Raman and infrared", "gruneisen_parameter": 2.3, "slope_cm-1_per_GPa": 1.5, "kinetic_energy_and_motion": "Pt 60%, Dy 40%"}, {"frequency_cm-1": 155, "symmetry": "A1", "allowed_in": "Raman and infrared", "gruneisen_parameter": 2.3, "slope_cm-1_per_GPa": 1.8, "kinetic_energy_and_motion": "Pt 97%"}, {"frequency_cm-1": 163, "symmetry": "E", "allowed_in": "Raman and infrared", "gruneisen_parameter": 2.2, "slope_cm-1_per_GPa": 1.8, "kinetic_energy_and_motion": "Pt 94%"}, {"frequency_cm-1": 433, "symmetry": "E", "allowed_in": "Raman and infrared", "gruneisen_parameter": 2.11, "slope_cm-1_per_GPa": 4.6, "kinetic_energy_and_motion": "B 96%; stretches Pt–B"}, {"frequency_cm-1": 620, "symmetry": "A1", "allowed_in": "Raman and infrared", "gruneisen_parameter": 1.72, "slope_cm-1_per_GPa": 5.4, "kinetic_energy_and_motion": "B 97%; stretches Pt–B"}], "bulk_modulus_GPa": 198, "percent_change_of_axes_for_1_percent_of_volume": {"a": 0.32, "c": 0.37}}, "structure": {"cell": {"a": 3.952, "c": 5.041}, "sites": [["Dy", "1a", 0, 0, 0], ["Pt", "1b", 0.5, 0.5, 0.1229], ["Pt", "2c", 0.5, 0, 0.5233], ["B", "1b", 0.5, 0.5, 0.716]], "relaxed_in": "r²SCAN", "starting_structure": "a calculated one from the Open Quantum Materials Database"}, "ground_state": {"method": "r²SCAN", "program": "our DFT code", "energy_above_hull_meV_per_atom": 0, "magnetic_order_without_4f_moments": "none"}, "notes_on_the_results": {"notes": ["If it's really a metal, free electrons largely hide the infrared lines.", "A separate calculation of its harmonic spectrum, by frozen waves, found no imaginary mode at its own wavevectors."]}, "run_times": {"this_property": ["Our DFT code, r²SCAN relaxation in a fixed cell, 5 runs (5 atoms, 1,134 k-points): from 28 s (2 steps) to 56 s (4 steps) on 4 vCPUs (Intel Xeon), summing to 3.4 min.", "Our DFT code, r²SCAN DFPT Γ-point phonons with their ground state, 3 runs (5 atoms, 1,134 k-points): 2.7 to 4.0 min each on 16 vCPUs (AMD EPYC), summing to 11 min.", "Together these used 3.0 vCPU-hours."]}}